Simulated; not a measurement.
{"step": "AlCpCl2* → AlCl2* + (Cp)*", "abbreviations": {"Cp": "cyclopentadienyl, C5H5"}, "face": "CoAl(110)", "about": "Part of a network of reactions for the thermal atomic layer deposition of CoAl on itself. The slab was cut from the crystal at rev-vdW-DF2's lattice (a = 2.839 Å), and is 6.2 Å thick, with its lowest 50% of atoms held and Al and Co outermost. It's the face that NiAl and RhAl have lowest in rev-vdW-DF2, and its surface energy is 5% above that of CoAl's own lowest, (210), at the middle of the film's range of chemical potentials. In rev-vdW-DF2's tests of this slab with Cl, CO and an adatom, a finer k-mesh than the energies' moved an energy of adsorption by up to 0.02 eV (0.8%), a wider cell (where the site was the same) by 0.006 eV (0.3%), and more held layers by 0.04 eV (1.9%), where the percentages are of those energies' mean size. The clean slab has no moment in rev-vdW-DF2, but r²SCAN+rVV10 has a magnetic state that is 41 meV an atom lower, which isn't used.", "method": "Plane-wave PAW DFT in our DFT code. rev-vdW-DF2 made the structures and vibrations, from starts that learned potentials proposed, and r²SCAN+rVV10, optB88-vdW and RPBE are single points on those structures. optB88-vdW is close kin to rev-vdW-DF2, so their agreement shows little, and RPBE has no dispersion, so it binds large fragments too weakly. A star marks what is adsorbed. Each fragment is alone in its cell on a clean face, where a film that grows is crowded and rough. Energies are electronic, with no zero-point energy unless they say so. The slab is Al32Co32, with its lowest 32 atoms held, in a cell of 0.91 nm² by 22.5 Å, with a dipole correction. Its k-mesh is 2×2 shifted for structures and 3×3 shifted for energies, which are extrapolated from a Gaussian smearing of 0.2 eV. Each energy had a search for lower electronic states. rev-vdW-DF2's also tested for a magnet, and the other methods have spin only where it found one. Wavenumbers are with the slab held still, so by the reduced mass the stretch of a bond to one of its atoms is too low, by up to about half where that atom is much the lighter. Reactants and products are each at their lowest found, and apart, from runs that aren't among those timed here. Free molecules and solids were relaxed in rev-vdW-DF2 too, in cells and meshes of their own, and each method has one cutoff for them and the slab. Atoms count as bonded within 1.22 times the sum of their covalent radii plus 0.1 Å, and hollows of different stacking aren't told apart.", "search": "The learned potential PET-MAD began 32 scans, and refined the lowest, which it also tried at 24 other places. Another learned potential climbed from 32 copies of the lowest tops. DFT tried 2 of the lowest paths, and a lower one may exist. Moves between sites and conformers are taken to be faster than the step. One calculator jumped between all these structures, which is the likely cause of any warning on its trajectory's energy.", "known_errors": ["Against 15 barriers of small molecules on Ru, Rh, Ir and NiAl, derived from measurements (three are those of functionals that match molecular beams, one of them RPBE), the mean absolute error was 0.41 eV (46% of the mean size) in rev-vdW-DF2, 0.50 (55%) in r²SCAN+rVV10, 0.35 (39%) in optB88-vdW and 0.16 (18%) in RPBE. On average rev-vdW-DF2 put the 7 from the gas 0.56 eV (77%) too low, the 5 splittings on the surface 0.29 eV (31%) too low and the 3 recombinations 0.28 eV (22%) too high. In rev-vdW-DF2, 29 differences between them of over 0.2 eV (0.87 on average) were 58% off, and 86% had the right sign. So rev-vdW-DF2 missed our pass mark (0.2 eV and 25%, with differences under 50% off and 85% right in sign). RPBE met it. Trends between faces are barely tested. No measured case had a halogen, a precursor or a large ligand, or was on Mo or a silicide.", "In all 26 whole reactions that were checked against tabulated enthalpies (of metal halides, carbonyls and RuO₄), all four methods put the way from the gaseous precursor to the film too far uphill, by a mean 1.6 to 1.9 eV a molecule (47% to 57% of the mean size). Their spread doesn't show this error, and how it's shared among the steps is unknown.", "A random 162 steps were searched again on PET-MAD alone, about three times as hard and from another seed. In rev-vdW-DF2 its top was over 0.1 eV lower (about 14% of a typical barrier) in 24, and that much higher in 11. Only 10 of the lower ones were converged saddles that lead to the products, and those were at most 0.5 eV lower.", "As a test of the program alone, VASP made r²SCAN+rVV10 single points on the same structures for 1099 steps of smaller fragments without spin. Its barriers differed from our DFT code's by a mean 0.004 eV (0.6% of their mean size), and by at most 0.03."], "outcome": "The top is a saddle that was converged on DFT's forces, with a negative curvature along its mode. DFT relaxations from its two sides gave the structures before and after it. Those could stop at 0.05 eV/Å, so either may be a shelf and no true minimum.", "top_above_the_reactants_eV": {"rev-vdW-DF2": 0.64, "r²SCAN+rVV10": 0.75, "optB88-vdW": 0.59, "RPBE": 0.42, "range": "0.33 eV, 55% of their mean size (0.16 eV without RPBE)"}, "top_above_the_free_molecule_eV": {"rev-vdW-DF2": -2.57, "r²SCAN+rVV10": -2.89, "optB88-vdW": -2.41, "RPBE": -0.88, "range": "2.01 eV, 92% of their mean size (0.48 eV without RPBE)", "signs": "agree"}, "reaction_energy_eV": {"rev-vdW-DF2": 0.38, "r²SCAN+rVV10": 0.46, "optB88-vdW": 0.36, "RPBE": 0.17, "range": "0.29 eV, 85% of their mean size (0.10 eV without RPBE)", "signs": "agree"}, "rates": {"about": "By transition-state theory, at kT/h over the highest in free energy of the top and the two sides, with no tunnelling, diffusion or count of equivalent paths. Where two fragments meet, a constant is per site, and is to be multiplied by both coverages. The adsorbate's atoms vibrate harmonically on a rigid slab, with imaginary modes and those under 50 cm⁻¹ raised to that, which understates the entropy of what is loosely bound.", "°C": [200, 300, 400], "forward": {"rev-vdW-DF2_zero_point_change_to_the_top_eV": -0.03, "rev-vdW-DF2_prefactor_over_the_top_at_300_°C_per_s": "3.3e+13", "log10_rate_constant_per_s": {"rev-vdW-DF2": [7.0, 8.2, 9.0], "r²SCAN+rVV10": [5.8, 7.2, 8.2], "optB88-vdW": [7.4, 8.5, 9.3], "RPBE": [9.2, 10.0, 10.6], "range": [3.4, 2.8, 2.4], "range_without_RPBE": [1.6, 1.3, 1.1]}}, "backward": {"rev-vdW-DF2_zero_point_change_to_the_top_eV": -0.01, "rev-vdW-DF2_prefactor_over_the_top_at_300_°C_per_s": "3.7e+12", "log10_rate_constant_per_s": {"rev-vdW-DF2": [9.9, 10.3, 10.7], "r²SCAN+rVV10": [9.5, 10.1, 10.5], "optB88-vdW": [10.1, 10.5, 10.9], "RPBE": [9.9, 10.4, 10.7], "range": [0.6, 0.4, 0.4], "range_without_RPBE": [0.6, 0.4, 0.4]}}, "from_the_gas": {"about": "Of an ideal gas that is trapped at every collision, and then either leaves or takes this step, on 15 sites a nm².", "collisions_per_site_and_s_at_10_Pa": [6300.0, 5700.0, 5300.0], "log10_chance_per_collision": {"rev-vdW-DF2": [0.0, 0.0, 0.0], "r²SCAN+rVV10": [0.0, 0.0, 0.0], "optB88-vdW": [0.0, 0.0, 0.0], "RPBE": [0.0, 0.0, 0.0], "range": [0.0, 0.0, 0.0], "range_without_RPBE": [0.0, 0.0, 0.0]}}}, "in_rev-vdW-DF2": {"apart": {"AlCpCl2*": "Al to 2 Al and 2 Co; C to 1 Al and 1 Co (×2); C to 1 Co (×2); C to 1 Al; Cl to 1 Co", "AlCl2*": "Al to 2 Al and 1 Co; Cl to 1 Co", "(Cp)*": "C to 1 Al; C to 1 Co (×2); C to 1 Al and 1 Co (×2)"}, "along_the_path": {"before": {"eV_against_the_top_on_the_structures_mesh": -0.63, "parting_Al1–C8_Å": 2.14, "bonded": "Al to 2 Al and 2 Co; C to 1 Al and 1 Co (×2); C to 1 Co (×2); C to 1 Al; Cl to 1 Co"}, "top": {"eV_against_the_top_on_the_structures_mesh": 0.0, "parting_Al1–C8_Å": 3.29, "bonded": "Al to 2 Al and 1 Co; C to 1 Al and 1 Co (×2); C to 1 Co (×2); C to 1 Al; Cl to 1 Co"}, "after": {"eV_against_the_top_on_the_structures_mesh": -0.38, "parting_Al1–C8_Å": 3.85, "bonded": "Al to 2 Al and 1 Co; C to 1 Co (×3); C to 1 Al; C to 1 Al and 1 Co; Cl to 1 Co"}}, "at_the_top": {"bonds_to_the_slab_Å": {"Al1–Co(s)": [2.22], "Al1–Al(s)": [2.87, 3.07], "C2–Co(s)": [2.12], "C2–Al(s)": [2.49], "C4–Co(s)": [2.28], "C4–Al(s)": [2.31], "C6–Co(s)": [2.05], "C8–Al(s)": [2.31], "C10–Co(s)": [2.09], "Cl13–Co(s)": [2.47]}, "own_bonds_Å": {"C2–C4": 1.5, "C4–C6": 1.43, "C6–C8": 1.44, "C2–C10": 1.45, "C8–C10": 1.47, "Al1–Cl12": 2.13, "Al1–Cl13": 2.29}, "bader_charge_e": -0.51, "bader_charges_e": {"Al1": 1.91, "C2": -0.23, "C4": -0.33, "C6": -0.12, "C8": -0.34, "C10": -0.15, "Cl12": -0.81, "Cl13": -0.75}, "work_function_eV": {"clean": 5.0, "with_it": 4.77}, "d_band_centre_of_the_bonded_atoms_when_clean_eV": -0.72, "moment_of_the_cell_μB": 1.5, "largest_move_of_a_slab_atom_Å": 0.26, "wavenumbers_cm-1": "84i 28 45 84 98 113 141 153 164 211 215 247 329 336 521 541 556 653 741 753 766 807 854 875 930 946 984 1040 1049 1217 1252 1278 1337 1353 3052 3059 3063 3074 3109", "structure_Å": "Al1 0.00 0.00 1.93; C2 4.17 -2.96 1.86; H3 4.34 -3.93 2.33; C4 5.23 -1.90 1.89; H5 6.24 -2.11 2.25; C6 4.61 -0.63 2.09; H7 5.09 0.23 2.56; C8 3.19 -0.83 2.05; H9 2.53 -0.11 2.54; C10 2.90 -2.27 1.95; H11 2.04 -2.71 2.45; Cl12 -0.49 -0.80 3.84; Cl13 1.17 1.92 2.35; Al(s) -0.99 1.75 -0.12; Al(s) 2.27 -0.58 -0.06; Co(s) -0.13 -0.58 -0.21; Al(s) 5.68 -2.95 -0.12; Co(s) 3.18 -2.92 -0.02; Co(s) 4.82 -0.62 0.05; Co(s) 1.52 1.76 -0.09"}}, "notes": ["No barrier was sought between the gas and its adsorbed state."], "doubts": ["Some of these results are doubtful; see the notes after them."], "notes_on_the_results": {"doubts": ["AlCpCl2* has a ring that lies on the slab, and holds its Al by only one carbon, so it's well on the way to splitting.", "The top has a moment, but r²SCAN+rVV10 would make the whole slab a magnet. So that method ran without spin, and its energy includes rev-vdW-DF2's change with spin, of -0.03 eV.", "The top has a moment in RPBE that differs from rev-vdW-DF2's by over 2 μB, so that energy may include the slab's own magnetism."]}, "run_times": ["a search for a fragment's poses with the learned potential PET-MAD (77 atoms): 1,150 s on 16 vCPUs (AMD EPYC).", "a search for a step's saddles with the learned potential PET-MAD (77 atoms): 558 s on 16 vCPUs (AMD EPYC).", "rev-vdW-DF2 search for a saddle and its ends in our DFT code, with the learned potential PET-MAD choosing the steps (77 atoms): 579 s on 16 vCPUs (AMD EPYC).", "rev-vdW-DF2 relaxation of a slab in our DFT code (64 atoms): 17 s on 16 vCPUs (AMD EPYC).", "rev-vdW-DF2 single point on a slab in our DFT code, with a search for lower electronic states, 4 runs (64 to 77 atoms): 11 to 420 s each on 16 vCPUs (AMD EPYC).", "r²SCAN+rVV10 single point on a slab in our DFT code, with a search for lower electronic states, 2 runs (64 to 77 atoms): 62 to 208 s each on 16 vCPUs (AMD EPYC, Intel Xeon).", "optB88-vdW single point on a slab in our DFT code, with a search for lower electronic states, 2 runs (64 to 77 atoms): 23 to 1,783 s each on 16 vCPUs (AMD EPYC).", "RPBE single point on a slab in our DFT code, with a search for lower electronic states, 2 runs (64 to 77 atoms): 15 to 592 s each on 16 vCPUs (AMD EPYC).", "searches for saddles and their ends with a learned potential, and not DFT (77 atoms): 25 s on one shared H100.", "rev-vdW-DF2 force constants of an adsorbate by finite differences in our DFT code, 3 runs (77 atoms): 267 to 419 s each on 16 vCPUs (AMD EPYC)."]}